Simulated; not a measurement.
{"formula": "RbInBr2", "space_group": "P4/mmm", "property": "electric field gradients and quadrupole couplings", "method": {"name": "r²SCAN+rVV10", "program": "dft", "known_error": "In our tests on 74 crystals, 83 quadrupole couplings of various elements lay typically 10% from the measured ones, and within 25% four times in five, though small ones can be far off."}, "notes": ["The gradients are for atoms at rest. Vzz is the tensor's principal value of largest size. A coupling is the size of eQVzz/h, for the isotope's tabulated quadrupole moment Q (Stone, IAEA, INDC(NDS)-0833, 2021). A site's number counts its element's sites in the structure's order.", "Spin–orbit coupling is left out, which can move the gradients at and beside In. In our tests it moved some heavy elements' by next to nothing, and Bi's in Bi₂Se₃ by over half.", "The remaining notes are on the crystal's structure and ground state.", "The gap of a halide in r²SCAN+rVV10 is typically 25 to 35% too narrow, by our tests."], "values": {"sites": {"Rb": {"Vzz_1e21_V_per_m2": -0.015, "asymmetry": 0.0, "isotope": "87Rb", "quadrupole_coupling_size_MHz": 0.048, "highest_NQR_line_MHz": 0.024}, "In": {"Vzz_1e21_V_per_m2": -0.43, "asymmetry": 0.0, "isotope": "115In", "quadrupole_coupling_size_MHz": 8.0, "highest_NQR_line_MHz": 1.33}, "Br1": {"Vzz_1e21_V_per_m2": -7.96, "asymmetry": 0.0, "Vzz_axis": "along c (towards a neighbouring Rb)", "isotope": "79Br", "quadrupole_coupling_size_MHz": 59.4, "highest_NQR_line_MHz": 29.7}, "Br2": {"Vzz_1e21_V_per_m2": 8.34, "asymmetry": 0.0, "Vzz_axis": "along c (towards a neighbouring In)", "isotope": "79Br", "quadrupole_coupling_size_MHz": 62.3, "highest_NQR_line_MHz": 31.1}}}, "structure": {"cell": {"a": 4.733, "c": 6.676}, "sites": [["Rb", "1a", 0, 0, 0], ["In", "1d", 0.5, 0.5, 0.5], ["Br", "1b", 0, 0, 0.5], ["Br", "1c", 0.5, 0.5, 0]], "relaxed_in": "r²SCAN+rVV10", "starting_structure": "a calculated one from the Open Quantum Materials Database"}, "ground_state": {"method": "r²SCAN+rVV10", "program": "dft", "energy_above_hull_meV_per_atom": 51, "magnetic_order": "none"}, "notes_on_the_results": {"notes": ["By Löwdin's projections, Br1's p orbital along the axis of Vzz holds 1.92 electrons, and the two across it 1.79 each on average; Br2's p orbital along the axis of Vzz holds 1.79 electrons, and the two across it 1.92 each on average. These counts move charge from anions to cations, so they compare only between sites with like neighbours, and to about 0.03 electron. In our tests an imbalance of under 0.2 electron followed the gradient poorly."]}, "run_times": {"this_property": ["r²SCAN+rVV10 single point with electric field gradients (4 atoms, 256 k-points): 9 s on 4 vCPUs (Intel Xeon).", "r²SCAN+rVV10 single point (4 atoms, 256 k-points): 9 s on 4 vCPUs (Intel Xeon).", "Together these used 72 vCPU-seconds."]}}